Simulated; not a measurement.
{"formula": "NH4Au(SCN)2", "space_group": "C2/c", "property": "relaxed structure and formation energy", "method": {"name": "r²SCAN+rVV10", "program": "dft", "known_error": "On molecular and organic crystals with hydrogen in our tests, none with a Hubbard U, it put 14 formation energies 0.1 eV per atom below their measured enthalpies, and made volumes 5% too small, on average. Its competing phases and elements may have used any of our builds. Put on one zero, their energies agreed within 0.13 meV per atom in nine of ten, but about one magnetic run in fifty ended in another state."}, "notes": ["The values with spin–orbit coupling rest on a further run, with no atom moved. All the others leave it out.", "The hull is built from a list of measured and predicted phases of these elements, in the same method. Most of those were relaxed by a learned potential and then loosely by DFT, which in a few left the potential's cell as it was.", "In our tests the cohesive energies of 22 transition metals missed by 0.4 eV per atom on average, and a compound carries its elements' errors in proportion.", "The formation energy leaves out zero-point energy, which matters with so much hydrogen, and in our tests those of compounds rich in N–H bonds lay 0.06 to 0.19 eV per atom below their measured enthalpies.", "The cohesive energy is relative to free atoms, and not to free molecules.", "A label such as Au1 counts that element's sites, in the structure's order.", "The formation energy is relative to fcc Au, graphite, N₂ molecules, H₂ molecules and orthorhombic S₈.", "Our list of phases has no other structure of this formula, so none was compared.", "In a crystal of molecules, the gap in r²SCAN+rVV10 was typically 35 to 45% narrower than by G₀W₀ in our tests.", "With spin–orbit coupling a gap in r²SCAN+rVV10 is usually too narrow, so it needn't be nearer the real one than the gap without."], "structure": {"cell": {"a": 12.832, "b": 6.212, "c": 17.639, "beta": 110.49}, "sites": [["Au", "4e", 0, 0.1783, 0.25], ["Au", "4e", 0, 0.6768, 0.25], ["C", "8f", 0.0128, 0.0479, 0.9123], ["C", "8f", 0.2317, 0.4511, 0.8636], ["N", "8f", 0.0135, 0.2246, 0.9355], ["N", "8f", 0.1712, 0.496, 0.5538], ["N", "8f", 0.235, 0.0395, 0.5741], ["H", "8f", 0.1204, 0.3733, 0.5594], ["H", "8f", 0.1213, 0.3799, 0.022], ["H", "8f", 0.2206, 0.4535, 0.1102], ["H", "8f", 0.2187, 0.4444, 0.5209], ["S", "8f", 0.0121, 0.2049, 0.3835], ["S", "8f", 0.1899, 0.3128, 0.7775]], "relaxed_in": "r²SCAN+rVV10", "before_relaxation": {"source": "a measured one from the Crystallography Open Database", "space_group": "C2/c", "cell": {"a": 12.966, "b": 6.313, "c": 17.664, "beta": 110.12}, "sites": [["Au", "4e", 0, 0.17, 0.25], ["Au", "4e", 0, 0.6724, 0.25], ["C", "8f", 0.0166, 0.0562, 0.9128], ["C", "8f", 0.2301, 0.4525, 0.8623], ["N", "8f", 0.0183, 0.2261, 0.9365], ["N", "8f", 0.1735, 0.4904, 0.5587], ["N", "8f", 0.2365, 0.037, 0.5766], ["H", "8f", 0.1205, 0.3984, 0.5519], ["H", "8f", 0.1323, 0.3984, 0.03], ["H", "8f", 0.2115, 0.4396, 0.1011], ["H", "8f", 0.2232, 0.4585, 0.5371], ["S", "8f", 0.0155, 0.1966, 0.3835], ["S", "8f", 0.1866, 0.317, 0.7751]]}}, "values": {"formation_energy_eV_per_atom": -0.047, "energy_above_hull_meV_per_atom": 158, "cohesive_energy_eV_per_atom": 4.14, "band_gap_eV": 2.75, "gap_is_direct": false, "least_direct_gap_eV": 2.9, "density_g_per_cm3": 3.34, "volume_Å3_per_atom": 13.72, "magnetic_order": "none", "formation_energy_with_spin_orbit_eV_per_atom": -0.043, "band_gap_with_spin_orbit_eV": 2.65, "least_direct_gap_with_spin_orbit_eV": 2.72, "dimensions_of_bonding": 0, "is_polar": false, "nearest_neighbours_Å": {"N–H": 1.02, "C–N": 1.17, "C–S": 1.65, "Au–S": 2.31}, "neighbours": {"Au1 and Au2": "2 S at 2.31 Å (172 to 177° apart)", "C1 and C2": "1 N at 1.17 Å and 1 S at 1.65 to 1.66 Å (N–C–S 176 to 177°)", "N1 and N3": "1 C at 1.17 Å", "N2": "4 H (1 at 1.02 and 3 at 1.03 Å)", "H1, H2 and H4": "1 N at 1.03 Å, facing 1 N at 1.92 to 1.98 Å (N–H···N 152 to 160°)", "H3": "1 N at 1.02 Å, facing 1 S at 2.53 Å (N–H···S 157°)", "S1 and S2": "1 C at 1.65 to 1.66 Å and 1 Au at 2.31 Å (C–S–Au 99 to 104°)"}, "shortest_distances_of_other_pairs_Å": {"Au–Au": 3.1}, "lowest_mixture_of_other_formulas": [{"formula": "C3H6N6", "space_group": "P2_1/c", "share_of_atoms": 0.5, "formation_energy_eV_per_atom": -0.23}, {"formula": "(NH4)2S5", "space_group": "P2_1/c", "share_of_atoms": 0.25, "formation_energy_eV_per_atom": -0.3, "structure_is_from": "the Materials Project"}, {"formula": "AuS", "space_group": "C2/m", "share_of_atoms": 0.167, "formation_energy_eV_per_atom": -0.089, "structure_is_from": "our own calculations"}, {"formula": "C", "share_of_atoms": 0.067}, {"formula": "N2", "space_group": "P4_2/mnm", "share_of_atoms": 0.017, "formation_energy_eV_per_atom": -0.047, "structure_is_from": "the Materials Project"}], "energy_above_that_mixture_meV_per_atom": 158}, "measured": ["Measured at 150 K: a = 12.966 Å, b = 6.313 Å, c = 17.664 Å and β = 110.12° (Coker et al., Acta Crystallographica E, 2006; COD 2208221). The relaxed volume is 3.0% smaller. In the measured cell, the relaxed fractional coordinates put every atom but H within 0.09 Å of its measured place, and every H within 0.29 Å. A measured place of H is often rough, above all where it was found with X-rays, which hardly see H and put it too near the atom that it is bonded to.", "Measured: volume 14.14 Å³/atom (150 K, diffraction)."], "notes_on_the_results": {"notes": ["DFT reaches this structure both by itself and after a learned potential has taken the relaxation's first steps. No distortion of lower symmetry was looked for, except any that an order of spins or orbitals brings, so the crystal may be unstable against one.", "The strongest bonds, judged by their lengths, form separate AuC₂N₂S₂ and NH₄ groups, and the shortest contact between those is N–H at 1.92 Å. Between atoms other than H it is N–N at 2.91 Å.", "The relaxed crystal is itself among the listed phases, and the Materials Project or the COD lists a sample in its space group.", "No moments survive from a start with parallel spins.", "The band gap is indirect, from the zone-boundary point k = (1, 0, 0) to a point near k = (0, 0.47, 0). The least direct gap lies at the zone-boundary point k = (1, 0, 0). Here k is in the reciprocal axes of the conventional cell."]}, "run_times": {"relaxation_and_ground_state": ["The learned potential PET-MAD, first guess at the structure, which DFT may not use (48 atoms): 23 s on 4 vCPUs (Intel Xeon).", "r²SCAN+rVV10 single point, 3 runs (48 atoms, 15 k-points): from 10 s to 33 s (spin-polarised) on 16 vCPUs, summing to 55 s.", "r²SCAN+rVV10 relaxation, 5 runs (48 atoms): from 9 s (15 k-points, 2 steps) to 23 s (72 k-points, 2 steps) on 16 vCPUs, summing to 86 s.", "r²SCAN+rVV10 single point with band energies, 4 runs (48 atoms, 15 k-points): from 11 s (bands at 15 k-points) to 29 s (bands at 61 k-points) on 16 vCPUs, summing to 83 s.", "r²SCAN+rVV10+SOC single point with band energies, 2 runs (48 atoms, 15 k-points): 27 s (bands at 11 k-points) and 36 s (with a search for the band edges over many further k-points) on 16 vCPUs (AMD EPYC).", "Together these used 78 vCPU-minutes."]}}